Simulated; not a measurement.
{"formula": "TiPd8In2", "space_group": "C2/m", "property": "relaxed structure and formation energy", "method": {"name": "r²SCAN", "program": "dft", "known_error": "On alloys and other crystals with few anions or none in our tests, it missed measured formation enthalpies by 0.05 eV per atom and volumes by 1.5% on average. Its competing phases and elements may have used any of our builds. Put on one zero, their energies agreed within 0.13 meV per atom in nine of ten, but about one magnetic run in fifty ended in another state."}, "notes": ["A learned potential took the relaxation's first steps, and DFT finished it. No distortion of lower symmetry was looked for, except any that an order of spins or orbitals brings, so the crystal may be unstable against one.", "The hull is built from a list of measured and predicted phases of these elements, in the same method. Most of those were relaxed by a learned potential and then loosely by DFT, which in a few left the potential's cell as it was.", "In our tests the cohesive energies of 22 transition metals missed by 0.4 eV per atom on average, and a compound carries its elements' errors in proportion.", "The states at the Fermi level are averaged over about 0.1 eV.", "A label such as Pd1 counts that element's sites, in the structure's order.", "The formation energy is relative to ω-Ti (lower in r²SCAN than its usual form), fcc Pd (ferromagnetic in r²SCAN, unlike the real metal; the moments lower that metal by about 10 meV per Pd atom) and tetragonal In.", "Our list of phases has no other structure of this formula, so none was compared."], "values": {"formation_energy_eV_per_atom": -0.509, "energy_above_hull_meV_per_atom": 83, "cohesive_energy_eV_per_atom": 4.35, "band_gap_eV": 0.0, "states_at_fermi_level_per_eV_per_atom": 0.5, "unenhanced_sommerfeld_coefficient_mJ_per_K2_per_mol_of_atoms": 1.17, "density_g_per_cm3": 10.81, "volume_Å3_per_atom": 15.77, "magnetic_order": "none", "dimensions_of_bonding": 3, "is_polar": false, "nearest_neighbours_Å": {"Ti–Pd": 2.68, "Pd–In": 2.7, "Pd–Pd": 2.71}, "neighbours": {"Ti": "12 Pd at 2.68 to 2.82 Å [cuboctahedron]", "Pd1": "1 Ti at 2.72 Å, 8 Pd at 2.75 to 2.97 Å and 3 In (2 at 2.76 and 1 at 2.91 Å) [cuboctahedron]", "Pd2": "1 Ti at 2.68 Å, 3 In (1 at 2.70 and 2 at 2.80 Å) and 8 Pd at 2.79 to 2.90 Å [cuboctahedron]", "Pd3": "7 Pd at 2.71 to 2.90 Å, 2 Ti at 2.79 Å and 3 In (2 at 2.86 and 1 at 2.90 Å) [cuboctahedron]", "Pd4": "9 Pd at 2.71 to 2.97 Å, 1 In at 2.72 Å and 2 Ti at 2.82 Å [cuboctahedron]", "In": "10 Pd at 2.70 to 2.91 Å and 2 In at 3.12 Å [cuboctahedron]"}, "shortest_distances_of_other_pairs_Å": {"Ti–In": 3.92}, "lowest_mixture_of_other_formulas": [{"formula": "TiPd6In", "space_group": "P4/mmm", "share_of_atoms": 0.727, "formation_energy_eV_per_atom": -0.602, "structure_is_from": "Alexandria"}, {"formula": "Pd2In", "space_group": "Pnma", "share_of_atoms": 0.273, "formation_energy_eV_per_atom": -0.566, "structure_is_from": "the Materials Project"}], "energy_above_that_mixture_meV_per_atom": 83}, "structure": {"cell": {"a": 14.121, "b": 4.066, "c": 6.336, "beta": 107.51}, "sites": [["Ti", "2a", 0, 0, 0], ["Pd", "4i", 0.0928, 0, 0.4435], ["Pd", "4i", 0.1748, 0, 0.9137], ["Pd", "4i", 0.3642, 0, 0.8234], ["Pd", "4i", 0.4613, 0, 0.2716], ["In", "4i", 0.2813, 0, 0.3462]], "relaxed_in": "r²SCAN", "before_relaxation": {"source": "a calculated one from the Alexandria database", "space_group": "C2/m", "cell": {"a": 14.26, "b": 4.097, "c": 6.403, "beta": 107.44}, "sites": [["Ti", "2a", 0, 0, 0], ["Pd", "4i", 0.0927, 0, 0.4436], ["Pd", "4i", 0.1749, 0, 0.9134], ["Pd", "4i", 0.3648, 0, 0.8244], ["Pd", "4i", 0.4611, 0, 0.2717], ["In", "4i", 0.2808, 0, 0.346]]}}, "notes_on_the_results": {"notes": ["No lower state came from starting with parallel or opposed spins."]}, "run_times": {"relaxation_and_ground_state": ["The learned potential PET-MAD, first guess at the structure, which DFT may not use (11 atoms): 11 s on 4 vCPUs (AMD EPYC).", "r²SCAN single point, 5 runs (11 atoms): from 22 s to 38 s (both of those: 240 k-points, light settings) on 4 vCPUs (Intel Xeon), summing to 2.5 min.", "r²SCAN single point, 8 runs: from 11 s (11 atoms, 200 k-points, spin-polarised, light settings) to 56 s (22 atoms, 120 k-points, spin-polarised, light settings) on 16 vCPUs (Intel Xeon), summing to 3.6 min.", "r²SCAN relaxation, 2 runs (11 atoms): 32 s (243 k-points, 5 steps) and 62 s (560 k-points, 4 steps) on 16 vCPUs (Intel Xeon).", "r²SCAN single point with band energies (11 atoms, 270 k-points, bands at 348 k-points): 20 s on 16 vCPUs (Intel Xeon).", "Together these used 99 vCPU-minutes."]}}